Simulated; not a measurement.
{"formula": "AgMnAsS3", "space_group": "P4_322", "property": "band gap", "method": {"name": "HSE06, without phonons or spin–orbit coupling", "program": "dft", "known_error": "In our tests on eight chalcogenides of divalent manganese, HSE06 missed the measured gap by 0.3 eV on average, and was about 1 eV too narrow in the one oxide."}, "notes": ["Whether the gap is direct is judged in the zone of the magnetic cell, which is twice as large as the crystal's primitive cell and folds its bands.", "The remaining notes are on the crystal's structure and ground state.", "r²SCAN can choose the wrong magnetic order, or give one to a crystal that really has none."], "values": {"band_gap_eV": 2.06, "gap_type": "direct", "least_direct_gap_eV": 2.06}, "structure": {"cell": {"a": 5.38, "c": 32.871}, "sites": [["Ag", "8d", 0.2272, 0.2574, 0.4678], ["Mn", "4c", 0.2904, 0.2904, 0.625], ["Mn", "4c", 0.7922, 0.7922, 0.625], ["As", "8d", 0.2376, 0.2574, 0.3], ["S", "8d", 0.1607, 0.2085, 0.0497], ["S", "8d", 0.1947, 0.3068, 0.3698], ["S", "8d", 0.2926, 0.3426, 0.5491]], "relaxed_in": "r²SCAN", "starting_structure": "a calculated one from the Materials Cloud three-dimensional crystals database, as copied in the data set Massive Atomic Diversity"}, "ground_state": {"method": "r²SCAN", "program": "dft", "energy_above_hull_meV_per_atom": 21, "band_gap_eV": 1.39, "magnetic_order": "antiferromagnetic"}, "run_times": {"this_property": ["HSE06 single point with band energies (96 atoms, 9 k-points, bands at 3 k-points, spin-polarised): 5.3 min on 32 vCPUs (AMD EPYC)."]}}